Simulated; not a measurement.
{"formula": "PdGeSeS2", "space_group": "C2/m", "property": "point defect", "of": {"defect": "S vacancy", "site": ["S", "4i", 0.1294, 0, 0.9646]}, "method": {"name": "HSE06 supercell at one k-point, with the atoms held where r²SCAN+rVV10 left them after a search in PBEsol, and corrected for its size", "program": "VASP 6.6.1, with our DFT code for the band gap and the permittivities, and pydefect 0.10.1 for the correction", "known_error": "Seven anion vacancies' levels were 0.5 eV from measured ones on average."}, "notes": ["Charges from +2 to −2 were calculated, in a supercell of 50 atoms whose images lie 10.1 Å apart. There, at one mean-value k-point, away from Γ, VASP relaxed 15 defect structures with PBEsol, and then, with r²SCAN+rVV10, the best at each charge that the defect held. A relaxation stops, often at its first step in the second functional, once it is predicted to gain under 4 meV more in the first or 8 meV in the second, and that gain is counted. One that runs out of steps may have up to 50 meV left. The size correction (after Kumagai and Oba) uses a static permittivity of 6.4 to 11.7 by axis. Of two sites it is on the one that is lowest at a charge of +2, by 0.61 eV in PBEsol. Its other charges were started only there, and on another site its levels may differ.", "Only the nearest neighbours are listed, so longer bonds may be left out.", "The remaining notes are on the crystal's structure and ground state.", "The gap in r²SCAN+rVV10 is typically 20 to 30% too narrow, by our tests."], "caution": "Some of these results are doubtful; see the notes after them.", "values": {"host_band_gap_eV": 2.04, "stable_charges": [2, 0, -1, -2], "transition_levels": [{"charges": "+2/0", "above_valence_band_eV": 0.46, "below_conduction_band_eV": 1.58}, {"charges": "0/-1", "above_valence_band_eV": 1.39, "below_conduction_band_eV": 0.65}, {"charges": "-1/-2", "above_valence_band_eV": 1.79, "below_conduction_band_eV": 0.25}]}, "structure": {"cell": {"a": 14.324, "b": 3.502, "c": 9.364, "beta": 107.33}, "sites": [["Pd", "4i", 0.1174, 0, 0.4823], ["Ge", "4i", 0.4152, 0, 0.1904], ["Se", "4i", 0.4118, 0, 0.7071], ["S", "4i", 0.1294, 0, 0.9646], ["S", "4i", 0.3251, 0, 0.3476]], "relaxed_in": "r²SCAN+rVV10", "starting_structure": "a calculated one from the Open Quantum Materials Database"}, "ground_state": {"method": "r²SCAN+rVV10", "program": "our DFT code", "energy_above_hull_meV_per_atom": 2, "magnetic_order": "none"}, "notes_on_the_results": {"notes": ["VASP then ran HSE06 on five of the defect's structures and on the perfect cell, with the atoms held. Those are the states that were stable in r²SCAN or might become so, and the hybrid hasn't tested any other charge. The valence-band top is the perfect cell's highest level, moved by r²SCAN's step from its k-point to the true top, and the gap of 2.0 eV is HSE06's by our DFT code.", "As the Fermi level rises through the gap, the defect's charge goes from +2 to 0, then −1, then −2. (+2/0) lies 0.46 eV above the valence-band top and 1.58 eV below the conduction-band bottom. It takes more than one electron at once (negative U), and there the charge +1 lies 0.65 eV higher. (0/−1) lies 1.39 eV above the valence-band top and 0.65 eV below the conduction-band bottom. (−1/−2) lies 1.79 eV above the valence-band top and 0.25 eV below the conduction-band bottom.", "Counting from the valence-band top, the study from r²SCAN+rVV10's energies, in the same gap, has (+2/0) at 0.42 eV; (0/−1) at 1.29 eV; (−1/−2) at 1.75 eV.", "At a charge of +2, one Ge atom nearby moves 1.0 Å away from the site, and then has 2 S at 2.18 to 2.21 Å, 1 Se at 2.31 Å and 1 Pd at 2.64 Å, while one other Ge atom moves 1.0 Å away from the site. At a charge of 0, its 2 nearest Ge (at first 2.24 Å away) move about 0.2 Å inwards. At a charge of −1, with one unpaired electron and 44% of the atoms' spin on two Ge, its 2 nearest Ge (at first 2.24 Å away) move about 0.3 Å inwards. At a charge of −2, its 2 nearest Ge (at first 2.24 Å away) move about 0.35 Å inwards.", "That near the conduction-band bottom, and at so high a charge, (−1/−2) may not lie in the gap at all, given the error of the correction for the cell's size."]}, "run_times": {"this_property": ["Our DFT code, r²SCAN single point, 2 runs (10 atoms): 11 s (60 k-points) and 23 s (225 k-points) on 4 vCPUs (AMD EPYC).", "Our DFT code, r²SCAN single point with band energies (10 atoms, 60 k-points, bands at 104 k-points): 9 s on 16 vCPUs (AMD EPYC).", "Our DFT code, r²SCAN single point with band energies, 2 runs (10 atoms, 60 k-points): 13 s (bands at 26 k-points) and 16 s (bands at 32 k-points) on 4 vCPUs (AMD EPYC).", "Our DFT code, HSE06 single point with band energies (10 atoms, 60 k-points, bands at 5 k-points): 2.2 min on 16 vCPUs (Intel Xeon).", "Our DFT code, r²SCAN single point with band energies (10 atoms, 96 k-points, bands at 4 k-points): 10 s on 4 vCPUs (Intel Xeon).", "Our DFT code, r²SCAN DFPT Γ-point phonons, permittivity and Born charges with their ground state (10 atoms, 60 k-points, further k-points of its own for the field's response): 56 s on 16 vCPUs (Intel Xeon).", "pydefect, finite-size charge corrections, 19 runs: 2 to 3 s each on 4 vCPUs, summing to 44 s.", "Its runs, timed or not, include those on the perfect crystal, and the semilocal search for the defect's structures."]}}